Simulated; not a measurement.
{"formula": "ZrS3", "space_group": "P2_1/m", "property": "band gap's change with temperature", "method": {"name": "the non-adiabatic theory of Allen, Heine and Cardona, with r²SCAN's electrons and harmonic phonons from displaced atoms in a supercell", "program": "VASP 6.6.1, with our DFT code for the Born charges, the electronic permittivity and the expansion's effect on the gap; UPET 0.3.1 for the learned potentials; phonopy 4.13.0 to test the phonons; and our own scripts for the force constants, the longest polar waves, Fröhlich's estimate and the expansion", "known_error": "In our tests on tetrahedral group IV, III–V and II–VI semiconductors, 12 slopes near 300 K were typically 12% off measurement, mostly too gentle, and 15 zero-point shifts 40% off (most against the values in Miglio et al., arXiv:2011.12765), mostly too large in size, but other crystals may err far more: in LiH the method missed nearly all of the gap's measured fall from 0 to 300 K."}, "notes": ["Each shift, and each change of the cell, is from the static crystal, whose atoms are at rest. A band edge's shift is positive upward in energy. The edges' wave vectors are the ground state's, and a real or warm crystal may order its valleys otherwise. Excitons, spin–orbit coupling and the phonons' anharmonicity are left out.", "The thermal expansion is by the quasi-harmonic approximation to first order, in the learned potential PET-OMAD, on a structure that the potential relaxed and DFT didn't. Its strains are put on the cell that is given, and DFT gives their effect on the gap.", "That expansion may be far off, as the learned potential that gives it has no dispersion, which layers, chains and molecules need.", "The phonons were calculated in one supercell, of 96 atoms and with one wave vector for its electrons, and interpolated to a mesh of 18×20×8, with a correction for longer polar waves.", "The vibrations are calculated without rVV10, in the cell that was relaxed with it.", "In our tests on layered HfS₂ and MoSe₂, the gap's fall from 0 to 300 K at a fixed lattice was a fifth and a half of the measured one (PMC9502516 and PMC8978178), and the expansion made both misses larger.", "Fröhlich's binding, αħω, is what the field of the polar phonons alone would give a carrier at its band edge, and is only for comparison. Its mass is the square of the mean of √m over directions and over the edge's bands, a polar phonon's energy from the edge.", "A band edge's k is in the reciprocal vectors of the cell that is given.", "The remaining notes are on the crystal's structure and ground state.", "The gap in r²SCAN+rVV10 is typically 20 to 30% too narrow, by our tests."], "caution": "Some of these results are doubtful; see the notes after them.", "structure": {"cell": {"a": 5.147, "b": 3.637, "c": 9.014, "beta": 97.38}, "sites": [["Zr", "2e", 0.2153, 0.25, 0.3453], ["S", "2e", 0.0274, 0.25, 0.8284], ["S", "2e", 0.626, 0.25, 0.8316], ["S", "2e", 0.7375, 0.25, 0.4456]], "relaxed_in": "r²SCAN+rVV10", "starting_structure": "a calculated one from the Materials Project"}, "values": {"slope_at_300_K_meV_per_K": null, "zero_point_shift_meV": null, "shift_at_300_K_meV": null, "change_from_0_to_300_K_meV": null, "band_gap_at_300_K_in_r²SCAN+rVV10_eV": null, "by_vibrations_at_a_fixed_lattice": {"slope_at_300_K_meV_per_K": -0.27, "zero_point_shift_meV": -80, "shift_at_300_K_meV": -126}, "valence_edge_at_a_fixed_lattice": {"at": "a point near k = (0.22, 0, −0.02)", "slope_at_300_K_meV_per_K": 0.27, "zero_point_shift_meV": 62, "shift_at_300_K_meV": 110}, "conduction_edge_at_a_fixed_lattice": {"at": "the zone-boundary point k = (0, 0, 0.5)", "slope_at_300_K_meV_per_K": 0.0, "zero_point_shift_meV": -18, "shift_at_300_K_meV": -16}, "frohlich_coupling": {"hole": 0.68, "electron": 0.71}, "frohlich_binding_meV": {"hole": 27, "electron": 28}, "frohlich_mass_m_e": {"hole": 0.95, "electron": 1.0}, "mean_electronic_permittivity": 7.0, "mean_static_permittivity": 10.1, "mean_polar_phonon_meV": 39, "mean_phonon_meV": 30, "rms_displacement_along_one_axis_pm": {"S": {"0 K": 5.2, "300 K": 9.6}, "Zr": {"0 K": 3.6, "300 K": 7.8}}}, "ground_state": {"method": "r²SCAN+rVV10", "program": "our DFT code", "energy_above_hull_meV_per_atom": 0, "band_gap_eV": 1.44, "magnetic_order": "none"}, "notes_on_the_results": {"notes": ["The expansion changes the volume by +0.41% at 0 K and +1.11% at 300 K, by which temperature it has changed a by +0.27%, b by +0.28% and c by +0.55%.", "That would move the gap by +18 meV at 0 K and +32 meV at 300 K, with a slope of +0.084 meV/K.", "With that expansion the gap's shifts at 0 and 300 K would be −61 and −94 meV, with a slope of −0.185 meV/K. Those totals are too unsure to be among the values, and the shifts at a fixed lattice aren't those of a real crystal.", "Halving that mesh moves the shifts at 0 and 300 K by 9 and 3 meV, and the slope by 0.03 meV/K.", "In VASP's runs for the vibrations, the gap between the wave vectors of the ground state's edges is 1.46 eV before any shift.", "The modes that slide and bend the layers are therefore rough, and so is the slope, which they feed."]}, "run_times": {"this_property": ["Our DFT code, r²SCAN single point (8 atoms, 96 k-points): 7 s on 4 vCPUs (Intel Xeon).", "Our DFT code, r²SCAN DFPT permittivity and Born charges with their ground state (8 atoms, 96 k-points, 640-point k-mesh for the field's response in a reduced basis): 3.6 min on 16 vCPUs (Intel Xeon).", "The learned potential PET-OMAD, relaxation, and quasi-harmonic phonons in supercells (8-atom unit cell): 82 s on 4 vCPUs (Intel Xeon).", "Our DFT code, r²SCAN+rVV10 single point, 4 runs (8 atoms, 210 k-points): 7 to 17 s each on 4 vCPUs, summing to 38 s.", "Our DFT code, r²SCAN+rVV10 single point with band energies, 4 runs (8 atoms, 60 k-points): from 6 s to 13 s (both of those: bands at 58 k-points) on 4 vCPUs, summing to 32 s."]}}